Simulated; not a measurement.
{"formula": "Sc3ZrCo8", "space_group": "R3m", "property": "magnetic moments under pressure", "method": {"name": "r²SCAN, from cells of slightly less and more volume with the shape and atoms relaxed, at 0 K", "program": "dft", "known_error": "In our tests of r²SCAN on three strongly magnetic metals, the net moment's fall with pressure was within 12% of the measured one in two of them, but three times too small in YFe₂, and in 29 crystals whose d ln m/d ln V was 1 or more, another meta-GGA found no magnetic order in half, and typically differed by a factor of two in the rest."}, "notes": ["The remaining notes are on the crystal's structure and ground state.", "r²SCAN puts the magnetic metals Cr, Fe and Co too low in energy beside many of their compounds, so one that has been made can seem unstable, most of all where that element is among its competing phases.", "r²SCAN can give a metal moments that are too large, or that the real one lacks, and can choose the wrong order."], "values": {"log_moment_slope_with_log_volume": 1.58, "hydrostatic_bulk_modulus_GPa": 145}, "structure": {"cell": {"a": 4.88, "c": 23.907}, "sites": [["Sc", "3a", 0, 0, 0], ["Sc", "3a", 0, 0, 0.1242], ["Sc", "3a", 0, 0, 0.4977], ["Zr", "3a", 0, 0, 0.6233], ["Co", "3a", 0, 0, 0.3115], ["Co", "3a", 0, 0, 0.8112], ["Co", "9b", 0.1665, 0.8335, 0.8948], ["Co", "9b", 0.1667, 0.8333, 0.3945]], "relaxed_in": "r²SCAN", "starting_structure": "a calculated one from the Alexandria database"}, "ground_state": {"method": "r²SCAN", "program": "dft", "energy_above_hull_meV_per_atom": 7, "magnetic_order": "ferromagnetic"}, "notes_on_the_results": {"notes": ["With 2% less and more volume (steps of 0.02 in ln V), and the shape and atoms relaxed, in the same magnetic order, the pressure changes by +3.05 and −2.76 GPa, which is a bulk modulus of 145 GPa. Each 1% of volume changes a by 0.33% and c by 0.33%.", "The integral of the spin density's size, which is 1.28 μB per atom, changes by −3.13% when squeezed and by +3.20% when stretched, so d ln m/d ln V is 1.58. The net moment changes by −0.208 and +0.250 μB per formula unit."]}, "run_times": {"this_property": ["r²SCAN relaxation in a fixed cell, 7 runs (12 atoms, 500 k-points, spin-polarised): from 42 s (1 step) to 85 s (3 steps) on 16 vCPUs, summing to 7.3 min."]}}